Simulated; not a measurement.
{"formula": "LiInUBr6", "space_group": "P-31c", "property": "band gap", "method": {"name": "HSE06, without phonons or spin–orbit coupling", "program": "dft", "known_error": "We have no test on such magnets, and in our tests on four magnetic dioxides of actinides HSE06 missed the measured gap by 0.3 eV on average."}, "notes": ["The least direct gap is taken within one spin.", "Spin–orbit coupling, which is left out, splits a partly filled f shell, and may change this gap markedly.", "The remaining notes are on the crystal's structure and ground state.", "The ground state's moments on uranium are the spins alone, without the orbital moments that spin–orbit coupling brings. The real moments on uranium, and their order, may be quite different, or they may vanish.", "r²SCAN+U can choose the wrong magnetic order, or give one to a crystal that really has none."], "caution": "The crystal's structure or ground state is in some doubt; see the notes after the results.", "values": {"band_gap_eV": 2.15, "gap_type": "indirect", "valence_top_at": "Γ", "conduction_bottom_at": "M", "least_direct_gap_eV": 2.26, "least_direct_gap_at": "Γ", "band_gap_with_spin_orbit_eV": null, "sizes_of_the_largest_moments_within_atomic_spheres_μB": {"U": 1.95}}, "structure": {"cell": {"a": 7.138, "c": 14.346}, "sites": [["Li", "2c", "1/3", "2/3", 0.25], ["In", "2b", 0, 0, 0], ["U", "2d", "2/3", "1/3", 0.25], ["Br", "12i", -0.0021, 0.3651, 0.6374]], "relaxed_in": "r²SCAN+U (U = 1 eV on uranium)", "starting_structure": "a calculated one from the Alexandria database"}, "ground_state": {"method": "r²SCAN+U", "program": "dft", "energy_above_hull_meV_per_atom": 56, "band_gap_eV": 1.04, "band_gap_with_spin_orbit_eV": 0.87, "magnetic_order": "ferromagnetic", "kind_of_order_is_decided_in_this_method": false}, "notes_on_the_results": {"notes": ["Both edges belong to the majority spin.", "HSE06 with spin–orbit coupling isn't set up here for magnets. The change that the coupling makes in r²SCAN+U would leave a gap of 1.97 eV, but what it does to this partly filled shell there needn't hold in HSE06.", "The remaining notes are on the crystal's structure and ground state.", "The magnetic order is undecided, since the lowest states are too close to rank with confidence. The spins lie 7.1 Å or more apart and hardly couple, so they would be paramagnetic at all but the lowest temperatures.", "The gap depends on the order: in r²SCAN+U and on the same k-points, another state, with opposed spins and no net moment, has a gap that is 0.09 eV wider."]}, "run_times": {"this_property": ["HSE06 single point with band energies (18 atoms, 12 k-points, bands at 3 k-points, spin-polarised): 4.2 min on 16 vCPUs (Intel Xeon).", "HSE06 single point with band energies (18 atoms, 12 k-points, bands at 3 k-points, spin-polarised): 5.3 min on 32 vCPUs (Intel Xeon).", "PBEsol+U single point, 2 runs (18 atoms, 4 k-points, spin-polarised): 10 to 15 s each on 4 vCPUs (Intel Xeon).", "PBEsol+U search for the lowest filling of the orbitals (18 atoms, 4 k-points, spin-polarised, light settings): 33 s on 4 vCPUs (Intel Xeon).", "Together these used 4.0 vCPU-hours."]}}